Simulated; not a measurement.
{"formula": "TlMnCl3", "space_group": "Pnma", "property": "orbital make-up of the electronic states", "method": {"name": "r²SCAN+U+rVV10 (U = 1.7 eV on Mn), with Löwdin's projections of the states", "program": "our DFT code", "known_error": "In our tests on eleven compounds of Cr to Ni, VASP's U, which acts on other orbitals than our DFT code's, gave the d states 1 to 9 points more of the valence edge, in one made the lowest empty state another band's, and moved the d states' centre up by up to 0.4 eV and the anion's p down by up to 0.6 in the five where those were compared, while another choice of orbitals often changes a share by 10 to 60% of itself."}, "notes": ["Our DFT code projects the states on free atoms' orbitals, made orthogonal by Löwdin's method, and our own script averages over energy, so counts and shares are approximate.", "A shell's centre is the mean energy of the middle 80% of its filled states, over all its element's atoms, and its marks are the means around their 10% and 90% points. Its count includes its share of the bonds, so a formally empty shell has one too.", "Energies are from the valence-band top, and states are counted down to −12 eV, or −17 for Tl 6s, Tl 6p and Cl 3p. A shell may have gaps between its marks, so its centre is a mean and needn't be a level. Weight in a distant band can pull a mark far out, and the centre too.", "The U lowers the filled states of the shell that it acts on and raises the empty ones, so these figures depend on its size.", "The shares of the highest filled and the lowest empty state are means over any states that are degenerate with them. Those within 0.3 eV can differ, since a flatter band nearby can outweigh that state.", "The rest of the states lies in shells that aren't named, such as most elements' outer s, or in no orbital, as between the atoms. Most metals' empty p shells aren't projected on, so their neighbours' counts and shares take in part of that weight.", "These states are calculated without spin–orbit coupling, which would split Tl 6p.", "The remaining notes are on the crystal's structure and ground state.", "In our tests on five chlorides and bromides, the gap in r²SCAN with a U was up to 1.5 eV too narrow.", "With spin–orbit coupling a gap in r²SCAN+U+rVV10 is usually too narrow, so it needn't be nearer the real one than the gap without.", "r²SCAN+U+rVV10 can choose the wrong magnetic order, or give one to a crystal that really has none."], "caution": "The crystal's structure or ground state is in some doubt; see the notes after the results.", "values": {"filled_shells": {"Tl 6s": {"electrons_per_atom": 1.9, "centre_eV": -3.17, "lower_mark_eV": -5.1, "upper_mark_eV": -0.6}, "Tl 6p": {"electrons_per_atom": 0.8, "centre_eV": null, "lower_mark_eV": null, "upper_mark_eV": -1.4}, "Mn 3d": {"electrons_per_atom": 5.2, "centre_eV": -2.92, "lower_mark_eV": -4.3, "upper_mark_eV": -0.8}, "Cl 3p": {"electrons_per_atom": 5.6, "centre_eV": -2.48, "lower_mark_eV": -4.3, "upper_mark_eV": -0.8}}, "shares_within_0.3_eV_of_the_valence_band_top_percent": {"Cl 3p": 62, "Mn 3d": 25, "Tl 6s": 11, "Tl 6p": 1, "the rest": 1}, "shares_within_0.3_eV_of_the_conduction_band_bottom_percent": {"Tl 6p": 79, "Cl 3p": 7, "Mn 3d": 3, "Tl 6s": 1, "the rest": 10}, "shares_of_the_highest_filled_state_percent": {"Cl 3p": 62, "Tl 6s": 24, "Mn 3d": 11, "Tl 6p": 1, "the rest": 1}, "shares_of_the_lowest_empty_state_percent": {"Tl 6p": 81, "Cl 3p": 7, "Mn 3d": 2, "the rest": 11}}, "structure": {"cell": {"a": 8.848, "b": 3.807, "c": 14.618}, "sites": [["Tl", "4c", 0.0643, 0.25, 0.1752], ["Mn", "4c", 0.3367, 0.25, 0.9439], ["Cl", "4c", 0.2196, 0.25, 0.7925], ["Cl", "4c", 0.3264, 0.25, 0.5022], ["Cl", "4c", 0.4758, 0.25, 0.1002]], "relaxed_in": "r²SCAN+U+rVV10 (U = 1.7 eV on Mn)", "starting_structure": "a calculated one from the Materials Project"}, "ground_state": {"method": "r²SCAN+U+rVV10", "program": "our DFT code", "energy_above_hull_meV_per_atom": 0, "magnetic_order": "antiferromagnetic", "kind_of_order_is_decided_in_this_method": false}, "notes_on_the_results": {"notes": ["Part of Tl 6p lies far down, among the s bands, which pull its lower mark down to −14.7 eV, and can pull its centre too, which comes out at −5.39 eV, so neither is given as a value.", "The remaining notes are on the crystal's structure and ground state.", "The magnetic order is undecided, since the lowest states are too close to rank with confidence.", "The gap depends on the order: in r²SCAN+U+rVV10 and on the same k-points, another state, with a net moment of 5.0 μB per formula unit, has a gap that is 0.15 eV narrower."]}, "run_times": {"this_property": ["Our DFT code, r²SCAN+U+rVV10 single point with density of states (20 atoms, 63 k-points, 420-point k-mesh for the density of states, spin-polarised): 1.9 min on 16 vCPUs (AMD EPYC)."]}}